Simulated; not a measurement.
{"formula": "Pd7InTe2", "space_group": "I4/mmm", "property": "orbital make-up of the electronic states", "method": {"name": "r²SCAN, with Löwdin's projections of the states", "program": "our DFT code", "known_error": "In our tests on 61 crystals, our DFT code and VASP agreed within 0.05 eV on a centre and 1 point on a share nine times in ten, but another choice of orbitals often changes a share by 10 to 60% of itself, and typically moves a centre by 0.1 eV, or by 0.3 for an early metal's d and 0.7 for a metal's p."}, "notes": ["Our DFT code projects the states on free atoms' orbitals, made orthogonal by Löwdin's method, and our own script averages over energy, so counts and shares are approximate.", "A shell's centre is the mean energy of the middle 80% of its filled states, over all its element's atoms, and its marks are the means around their 10% and 90% points. Its count includes its share of the bonds, so a formally empty shell has one too.", "Energies are from the Fermi level, and states are counted down to −12 eV, or −17 for In 5s, In 5p, Te 5s and Te 5p. A shell may have gaps between its marks, so its centre is a mean and needn't be a level. Weight in a distant band can pull a mark far out, and the centre too.", "Densities of states are of both spins, and are converged to about 5%, except beside narrow peaks and in dips. Those at the Fermi level are averaged over about 0.1 eV, so beside a steep edge they take in its tail.", "The rest of the states lies in shells that aren't named, such as most elements' outer s, or in no orbital, as between the atoms. Most metals' empty p shells aren't projected on, so their neighbours' counts and shares take in part of that weight.", "These states are calculated without spin–orbit coupling, which would split In 5p and Te 5p."], "values": {"filled_shells": {"Pd 4d": {"electrons_per_atom": 9.3, "centre_eV": -2.98, "lower_mark_eV": -4.9, "upper_mark_eV": -1.4}, "In 5s": {"electrons_per_atom": 1.2, "centre_eV": -6.19, "lower_mark_eV": -8.0, "upper_mark_eV": -1.1}, "In 5p": {"electrons_per_atom": 1.9, "centre_eV": -3.87, "lower_mark_eV": -6.0, "upper_mark_eV": -1.2}, "Te 5s": {"electrons_per_atom": 1.7, "centre_eV": -12.83, "lower_mark_eV": -13.3, "upper_mark_eV": -6.7}, "Te 5p": {"electrons_per_atom": 4.1, "centre_eV": -4.81, "lower_mark_eV": -6.4, "upper_mark_eV": -0.8}}, "states_at_the_fermi_level_per_eV_per_atom": 0.46, "mean_states_per_eV_per_atom_in_ranges_from_the_fermi_level": {"−1.5 to 0 eV": 0.61, "−0.3 to 0 eV": 0.44, "0 to 0.3 eV": 0.41, "0 to 1.5 eV": 0.42}, "shares_at_the_fermi_level_percent": {"Pd 4d": 59, "Te 5p": 30, "In 5p": 2, "Te 5s": 1, "In 5s": 1, "the rest": 7}, "states_at_the_fermi_level_per_eV_per_atom_of_its_element": {"Pd 4d": 0.39, "In 5s": 0.033, "In 5p": 0.1, "Te 5s": 0.028, "Te 5p": 0.69}}, "structure": {"cell": {"a": 4.082, "c": 21.928}, "sites": [["Pd", "2a", 0, 0, 0], ["Pd", "4d", 0, 0.5, 0.25], ["Pd", "8g", 0, 0.5, 0.0888], ["In", "2b", 0, 0, 0.5], ["Te", "4e", 0, 0, 0.1679]], "relaxed_in": "r²SCAN", "starting_structure": "a calculated one from the Alexandria database"}, "ground_state": {"method": "r²SCAN", "program": "our DFT code", "energy_above_hull_meV_per_atom": 35, "magnetic_order": "none"}, "notes_on_the_results": {"notes": ["Within 1.5 eV of the Fermi level the density of states, per eV and atom and averaged over about 0.1 eV, is highest (0.89) at −1.30 eV. Within 1.5 eV of the Fermi level it is lowest (0.29) at the upper end of that range."]}, "run_times": {"this_property": ["Our DFT code, r²SCAN single point with density of states (10 atoms, 9×9×9 k-mesh, 16×16×16 k-mesh for the density of states): 21 s on 16 vCPUs (AMD EPYC)."]}}